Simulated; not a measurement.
{"formula": "CaB3O4(OH)3", "space_group": "P2_1/c", "property": "refractive index and optical absorption", "method": {"name": "r²SCAN by independent particles, moved to HSE06's gap, without excitons, local fields, phonons or spin–orbit coupling", "program": "dft", "known_error": "In our tests on 54 crystals with direct gaps over 1.2 eV, it missed the refractive index measured below the gap by 3% on average, while Abbe numbers were about a quarter too high, and absorption near the edge was often only half the measured."}, "notes": ["The onsets share the error of HSE06's gap. In our tests on 19 crystals other than halides to which it gave over 6 eV, HSE06 missed the measured gap, mostly an edge of absorption, by 0.65 eV on average, and was usually too narrow.", "The remaining notes are on the crystal's structure and ground state.", "The gap in r²SCAN is typically 20 to 30% too narrow, by our tests."], "values": {"refractive_index_at_long_wavelengths": 1.6, "electronic_permittivity": 2.55, "refractive_index_at_589_nm": 1.61, "refractive_index_at_589_nm_by_polarisation": {"at 45° from c": 1.59, "along b": 1.61, "at 37° from a": 1.63}, "birefringence_at_long_wavelengths": 0.038, "birefringence_at_589_nm": 0.039, "abbe_number": 88, "onset_of_direct_absorption_at_1_per_μm_eV": 8.17, "onset_above_band_gap_eV": 0.44, "onset_of_direct_absorption_at_10_per_μm_eV": 8.95, "direct_absorption_at_589_nm_per_μm": 0, "efficiency_of_an_ideal_solar_cell_0.5_μm_thick_by_direct_absorption_percent": 0.0}, "structure": {"cell": {"a": 7.225, "b": 8.113, "c": 8.356, "beta": 98.13}, "sites": [["Ca", "4e", 0.0745, 0.2074, 0.3869], ["H", "4e", 0.1346, 0.6153, 0.4219], ["H", "4e", 0.3134, 0.5487, 0.116], ["H", "4e", 0.3525, 0.0474, 0.9335], ["B", "4e", 0.2208, 0.648, 0.8878], ["B", "4e", 0.3108, 0.039, 0.168], ["B", "4e", 0.4845, 0.1911, 0.7165], ["O", "4e", 0.0765, 0.7218, 0.3832], ["O", "4e", 0.1684, 0.5452, 0.7455], ["O", "4e", 0.2023, 0.5453, 0.0366], ["O", "4e", 0.2445, 0.0552, 0.994], ["O", "4e", 0.3389, 0.2075, 0.2406], ["O", "4e", 0.4028, 0.7234, 0.8965], ["O", "4e", 0.4906, 0.5499, 0.6927]], "relaxed_in": "r²SCAN", "starting_structure": "a measured one from the Crystallography Open Database"}, "ground_state": {"method": "r²SCAN", "program": "dft", "energy_above_hull_meV_per_atom": 0, "magnetic_order": "none"}, "notes_on_the_results": {"notes": ["Every transition is moved up by 1.22 eV, which makes the least direct gap 7.73 eV, as in HSE06. That is also its band gap.", "The transition across r²SCAN's least direct gap, at Γ, is weak: its Kane energy 2|p|²/m is 0.03 eV, as a mean over polarisations. The first transition at that point whose mean Kane energy is 1 eV or more lies 0.55 eV higher.", "Direct absorption that is under 1 per μm, but can still matter in a thick piece, begins at the least direct gap of 7.73 eV.", "Some polarisation reaches 1 per μm at 7.88 eV, and at 8.34 eV all of them do, a spread of 0.46 eV. The first polarisation lies along b and the last at 32° from a, 90° apart.", "Up to 15 eV, the mean ε₂, smoothed, has a peak of 2.7 at 10.4 eV."]}, "run_times": {"this_property": ["HSE06 single point with band energies (56 atoms, 12 k-points, bands at 6 k-points): 45 s on 16 vCPUs (AMD EPYC).", "r²SCAN single point with independent-particle optics, 2 runs (56 atoms, 36 k-points): 19 s (1 k-point for the optics, 119 empty bands) and 9.2 min (160 empty bands) on 16 vCPUs (AMD EPYC).", "Together these used 2.7 vCPU-hours."]}}